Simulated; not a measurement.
{"property": "capture of carriers at a defect's level", "host": "Hf₀.₅Zr₀.₅O₂ in hafnia's polar orthorhombic form, with Hf and Zr in alternate (001) planes", "formula": "HfZrO4", "space_group": "Pc", "defect": "Sc on a site of Hf next to Sc on a site of Hf", "symbol": "Sc_Hf–Sc_Hf", "level": "(+1/0)", "series": ["Capture at the levels of Sc_Hf–Sc_Hf in Hf₀.₅Zr₀.₅O₂ in hafnia's polar orthorhombic form, with Hf and Zr in alternate (001) planes", "Capture at the (+1/0) level of Sc_Hf in Hf₀.₅Zr₀.₅O₂ in hafnia's polar orthorhombic form, with Hf and Zr in alternate (001) planes, alone and with a neighbouring defect"], "method": "Every value is calculated by DFT, and not measured, in our plane-wave PAW DFT code. Each is under its method's name: the screened hybrid HSE06; DD-r²SCAN, which is r²SCAN with a share of 1/ε∞ = 0.205 of unscreened exact exchange; the middle-range hybrid HISS; or plain r²SCAN, whose gap is too narrow. The cell has 144 sites, on r²SCAN's lattice, with one mean-value k-point and smooth cutoffs centred on 510 eV (HSE06 and HISS) and 540 eV (DD-r²SCAN and r²SCAN). Each charge's start came from a search of many sites, shapes and spins in r²SCAN and HSE06, on an earlier build. HSE06 relaxed those starts. To find two states that a downhill path joins, one charge's structure is then given the other charge and relaxed. Each method relaxed both states at those spins, and followed each along the line through the minima, with closed shells kept unpolarised. Lower electronic states were searched for at both minima's structures, and not at the other points. The points take a looser SCF tolerance than the default, which moved a test's energy by under 0.2 meV. Where the carrier leaves its orbital on the defect, the difference of the two curves is extended as a straight line. Levels have Kumagai and Oba's correction (Phys. Rev. B 89, 195205), and count from that method's own band edges. The ions beyond the cell are added, as a second vibration that a point charge displaces, to the relaxation energies, Huang–Rhys factors, light, barriers and cross-sections. Cross-sections follow Alkauskas, Yan and Van de Walle (Phys. Rev. B 90, 075202), on each method's anharmonic curves. All take HSE06's electron–phonon coupling with the bands within 26 meV of the edge, uncorrected for the cell's charge, and a point charge's Sommerfeld factor at HSE06's harmonic mean mass. That analysis is by our own code. There is no spin–orbit coupling, dispersion term, vibrational entropy or narrowing of the gap by vibrations.", "lab_check": {"result": "This kind missed most of the marks that were set before it was compared with measurements. Only its levels passed. The figures are HSE06's, mostly for Si, Ge and GaN, and no gate oxide or silicon nitride was checked.", "levels": "Passed in HSE06 and DD-r²SCAN, and missed in the other two. 55 of 57 were found, and missed by 0.13 eV on average (10% of the gap), and by up to 0.67. DD-r²SCAN's missed by 0.13, HISS's by 0.18 and r²SCAN's by 0.28. Differences within a host missed by 0.14 eV, which is 90% of their mean size, though those over 0.2 eV had the right sign in 93% of pairs. The only three in oxides (Ga₂O₃ and ZnO) were all about 0.4 eV too shallow (34 to 71% of their depth). HSE06's gaps of GaN and AlN are 8% too narrow, and the other hybrids' 5 to 16% too wide. Oxides' gaps may be further off.", "relaxation_energies": "Missed. 20 were too large by 0.17 eV on average (53% of the measured mean), as an offset and not a factor, and the other hybrids' were larger still. In GaN about 0.07 eV of that comes from how the measured ones are defined. Changes within a host were good to 28%, and those over 0.1 eV had the right sign in 96% of pairs. Ten phonon energies were 37% too low, largely as they leave out the ions beyond the cell.", "light": "Missed. All 16 energies were too low, by 0.45 eV on average (17%; DD-r²SCAN's missed by 12% and HISS's by 11%) and by up to 1.3 in ZnO, though changes over 0.2 eV within a host all had the right sign. Ten widths in GaN were within 11% on average, but their order was unreliable.", "cross_sections": "Missed badly. 30 of 44 got a value. The 16 that release under three times their relaxation energy were off by a median factor of 10, and by up to 10⁵. The other 14 were off by a median factor of about 6,000, and by up to 10¹⁰ or more, nearly all too low, as were all 7 at attractive centres.", "barriers": "Missed. The cross-sections' own had a value for only 11, which missed by 0.02 eV on average, or as much as their size. Of the 16 classical barriers on the curves, 8 were under 0.1 eV, and the rest were 0.12 to 2.3 eV. So a high barrier or a small cross-section here doesn't show that the real capture is slow."}, "known_error": "A random sample, of 69 levels of 25 defects, was repeated in HSE06 in a cell about twice as large, at one k-point. In gaps over 2 eV the levels moved by 0.3% of the gap on average, the relaxation energies by 1.5% of their mean and the barriers by 5% of theirs. In narrower gaps those were 1.3%, 7% and 27%, the last mostly in a few cases. Cross-sections typically moved under twofold, but at worst by over 10⁵ (in Ge). By the later, fuller set of those repeats, about one in nine distances between the minima, and one in seven Huang–Rhys factors, moved by 10% or more. Searching 26 crossings in all coordinates changed their barriers by about 20% of their mean, and lowered 5 by over 0.1 eV. In a small cell, VASP's HSE06 repeated 172 sums of the two relaxation energies to 0.3% of their mean in the wider gaps, and to 0.5% in the narrower. In one more it ended in another electronic state, and was 55% higher. A barrier that rests on an extended curve is rough. Searching 61 defects again, with three times the random moves, found a lower state at 7 of their 183 stable charges (4%).", "definitions": "Q is the mass-weighted distance along the straight line from the higher charge's minimum (x = 0) to the lower's (x = 1). A charge's relaxation energy is its energy at the other's structure above its own minimum. Its phonon energy is from the cell's curvature along Q about that minimum, and its Huang–Rhys factor counts the phonons in its relaxation. A barrier on the curves is the least classical energy at which the two states meet, with the carrier at its band's edge. Tunnelling or a crossing off the line can make a real activation energy far lower, and a repulsive centre's field adds to it. Marcus's is (released − λ)²/4λ, for the mean relaxation energy λ, where the two are within twofold. A capture is inverted if it releases more than the final charge's relaxation energy. Light's energies are vertical ones, between the level and that band's edge. They're given where they lie in the gap and both charges keep the carrier on the defect, and don't show that it glows. A width is at half height, for a Gaussian. It takes one vibration along the line for all those in the cell, and so is narrower than they would give wherever soft and stiff ones both take part. A cross-section is for direct capture by many phonons alone, into one final structure, and is the coefficient over √(3kT/m), with the density-of-states mass. It leaves out capture through excited or hydrogen-like states, other vibrations, Auger capture and light, so a real one can be far larger. The carrier is taken to be in its band, though many oxides trap holes by themselves. A host's atom between the sites, with an empty site beside it, has sometimes just swung aside by about 1 Å, with its bonds whole. A small v is a vacancy.", "notes_with_values_in_HSE06_unless_they_name_another_method": ["In this host HSE06 traps a hole with no defect, about 0.35 eV from its band's edge. So a defect binds one only by as much as its level is deeper than that.", "Some of these results are doubtful; see the notes after them."], "band_gap_eV": {"HSE06": 5.62, "DD-r²SCAN": 6.33, "HISS": 6.49, "r²SCAN": 4.47}, "level_above_valence_band_eV": {"HSE06": 0.53, "DD-r²SCAN": 0.94, "HISS": 1.06, "r²SCAN": -0.1}, "distance_between_the_minima_u½Å": {"HSE06": 2.63, "DD-r²SCAN": 2.69, "HISS": 2.77, "r²SCAN": 2.1}, "longest_move_of_an_atom_Å": {"HSE06": 0.17, "DD-r²SCAN": 0.18, "HISS": 0.18, "r²SCAN": 0.13}, "part_of_each_relaxation_energy_from_ions_beyond_the_cell_eV": 0.29, "states": [{"charge": 1, "net_spin_μB": 1, "structure_in_HSE06": "One Sc lies on a 7-fold site of Hf, with 7 O at 2.07 to 2.28 Å. One Sc lies on a 7-fold site of Hf, with 7 O at 2.01 to 2.26 Å. Those two atoms are 4.09 Å apart. Of the host's other atoms, these have drawn together: O–O from 2.72 to 1.45 Å. Of the host's other atoms, these have drawn apart: O–Hf from 2.14 to 3.19 Å.", "relaxation_is_a_rough_one_from_an_extended_curve_in": "HSE06, DD-r²SCAN and r²SCAN", "relaxation_energy_eV": {"HSE06": 1.04, "DD-r²SCAN": 1.19, "HISS": 1.36, "r²SCAN": 0.78}, "phonon_energy_meV": {"HSE06": 32, "DD-r²SCAN": 33, "HISS": 35, "r²SCAN": 27}, "Huang_Rhys_factor": {"HSE06": 27.0, "DD-r²SCAN": 31.0, "HISS": 34.0, "r²SCAN": 22.0}}, {"charge": 0, "net_spin_μB": 0, "structure_in_HSE06": "One Sc lies on a 7-fold site of Hf, with 7 O at 2.10 to 2.40 Å. One Sc lies on a 7-fold site of Hf, with 7 O at 2.01 to 2.27 Å. Those two atoms are 4.05 Å apart. Of the host's other atoms, these have drawn together: O–O from 2.72 to 1.45 Å. Of the host's other atoms, these have drawn apart: O–Hf from 2.14 to 3.21 Å.", "relaxation_energy_eV": {"HSE06": 1.31, "DD-r²SCAN": 1.37, "HISS": 1.47, "r²SCAN": 0.95}, "phonon_energy_meV": {"HSE06": 37, "DD-r²SCAN": 37, "HISS": 38, "r²SCAN": 37}, "Huang_Rhys_factor": {"HSE06": 31.0, "DD-r²SCAN": 33.0, "HISS": 35.0, "r²SCAN": 22.0}}], "electron_capture": {"reaction": "Sc_Hf–Sc_Hf(+1) + e⁻ → Sc_Hf–Sc_Hf(0)", "centre": "attractive", "energy_released_eV": {"HSE06": 5.08, "DD-r²SCAN": 5.4, "HISS": 5.44, "r²SCAN": 4.56}, "barrier_on_the_curves_eV": {"HSE06": "over 2.5", "DD-r²SCAN": "over 2.5", "HISS": "over 2.5", "r²SCAN": "over 2.5"}, "Marcus's_barrier_eV": {"HSE06": "over 2.5", "DD-r²SCAN": "over 2.5", "HISS": "over 2.5", "r²SCAN": "over 2.5"}, "emitted_light_eV": {"HSE06": 3.78, "DD-r²SCAN": 4.02, "HISS": 3.97, "r²SCAN": 3.61}, "its_width_at_0_K_eV": {"HSE06": 0.58, "DD-r²SCAN": 0.58, "HISS": 0.6, "r²SCAN": 0.55}, "doubts_on_the_cross_section": "In HSE06 the capture releases over three times its relaxation energy, where one vibration gives far too little, and other routes usually take over. An attractive centre often captures much faster through its hydrogen-like states.", "direct_multiphonon_cross_section_at_300_K_cm²": {"HSE06": "under 1e-24", "DD-r²SCAN": "under 1e-24", "HISS": "under 1e-24", "r²SCAN": "under 1e-24"}, "in_HSE06": {"coupling_eV_per_u½Å": 0.0065, "coupling_taken_at": "Sc_Hf–Sc_Hf(+1)", "Sommerfeld_factor_at_300_K": 9.2}}, "hole_capture": {"reaction": "Sc_Hf–Sc_Hf(0) + h⁺ → Sc_Hf–Sc_Hf(+1)", "centre": "neutral", "energy_released_eV": {"HSE06": 0.53, "DD-r²SCAN": 0.94, "HISS": 1.06, "r²SCAN": -0.1}, "barrier_rests_on_an_extended_curve_in": "HSE06, DD-r²SCAN and r²SCAN", "barrier_on_the_curves_eV": {"HSE06": 0.08, "DD-r²SCAN": 0.02, "HISS": 0.02}, "Marcus's_barrier_eV": {"HSE06": 0.09, "DD-r²SCAN": 0.02, "HISS": 0.02, "r²SCAN": 0.27}, "absorbed_light_that_frees_the_carrier_eV": {"HSE06": 1.84, "DD-r²SCAN": 2.31, "HISS": 2.53, "r²SCAN": 0.86}, "doubts_on_the_cross_section": "A value over 1.7e-14 cm² passes what s-wave scattering allows at 300 K, so it only shows that the capture is very fast.", "direct_multiphonon_cross_section_at_300_K_cm²": {"HSE06": 2.6e-15, "DD-r²SCAN": 2.2e-14, "HISS": 1.9e-14, "r²SCAN": 9.9e-19}, "its_range_among_the_hybrids_in_decades": 0.9, "in_HSE06": {"coupling_eV_per_u½Å": 0.042, "coupling_taken_at": "Sc_Hf–Sc_Hf(+1)", "Sommerfeld_factor_at_300_K": 1.0, "coefficient_at_300_K_cm³_per_s": 1.9e-08, "cross_section_cm²": {"150 K": 1.8e-15, "450 K": 3.3e-15}, "its_activation_energy_near_300_K_eV": 0.02}}, "agreement_between_methods": {"the_level_lies": {"in the gap's lower half": "HSE06, DD-r²SCAN and HISS", "outside the gap": "r²SCAN"}, "the_lower_barrier_on_the_curves_is": {"the hole's": "HSE06, DD-r²SCAN, HISS and r²SCAN"}, "the_electron's_capture_is": {"inverted": "HSE06, DD-r²SCAN, HISS and r²SCAN"}, "the_hole's_capture_is": {"not inverted": "HSE06, DD-r²SCAN, HISS and r²SCAN"}, "range_of_λ_among_the_hybrids_as_percent_of_its_mean": 19}, "atoms_in_HSE06": {"orbital_that_takes_the_carrier": "By Löwdin's projections at x = 0.5 and one k-point, which can make like atoms differ, it has 61% on O12 (mostly p), 9% on O14 (mostly p) and 8% on O10 (mostly p), and 5% on the half of the atoms that is furthest from the defect.", "bonds_and_near_distances_that_change_most_Å_from_+1_to_0": ["Zr2–O12 2.278 → 2.115", "O12–Zr1 2.155 → 2.018", "O15–Zr1 2.147 → 2.278", "O13–Sc1 2.276 → 2.405", "O14–Zr3 2.282 → 2.165", "O12–Sc1 2.257 → 2.147"], "columns": "atom | place at x = 0, in Å from the defect's middle | move to x = 1, in Å | moments at x = 0 and 1, in μB | Bader charges likewise", "nearest_atoms": ["Sc1 | 1.33 -1.55 -0.10 | 0.03 0.06 0.11 | 0.00 0.00 | 2.18 2.18", "Sc2 | -1.33 1.55 0.10 | 0.01 0.00 0.01 | 0.00 0.00 | 2.16 2.15", "O1 | -2.73 2.38 1.28 | 0.00 0.01 0.00 | 0.00 0.00 | -1.37 -1.37", "O2 | -1.32 -0.22 -0.91 | 0.01 0.01 0.00 | 0.00 0.00 | -0.74 -0.74", "O3 | 2.40 -2.82 -1.34 | -0.01 0.03 0.02 | 0.00 0.00 | -1.38 -1.39", "O4 | -0.07 -2.37 1.22 | -0.03 -0.02 0.00 | 0.01 0.00 | -1.38 -1.38", "O5 | -0.09 2.78 1.26 | 0.04 -0.05 0.00 | 0.00 0.00 | -1.37 -1.38", "O6 | 2.91 -0.33 -0.80 | 0.04 0.00 0.00 | 0.02 0.00 | -1.37 -1.38", "O7 | -0.21 2.68 -1.31 | -0.01 0.01 -0.01 | 0.00 0.00 | -1.39 -1.40", "O8 | 2.56 -2.74 1.22 | 0.00 -0.04 0.01 | 0.00 0.00 | -1.38 -1.38", "O9 | 0.10 0.09 -0.86 | 0.01 0.01 0.01 | 0.00 0.00 | -0.76 -0.76", "O10 | -0.71 0.34 1.84 | -0.08 0.01 0.01 | 0.06 0.00 | -1.32 -1.35", "O11 | -2.92 2.32 -1.30 | -0.01 0.01 0.01 | 0.00 0.00 | -1.38 -1.39", "O12 | 1.84 -0.31 1.72 | 0.01 -0.06 0.06 | 0.75 0.00 | -0.87 -1.36", "O13 | -0.28 -2.50 -1.39 | -0.02 -0.01 -0.01 | 0.00 0.00 | -1.37 -1.36", "Zr1 | 0.90 1.44 2.55 | 0.06 -0.16 -0.04 | 0.00 0.00 | 2.73 2.73", "Zr2 | 3.65 -1.45 2.51 | -0.07 0.08 -0.03 | 0.00 0.00 | 2.73 2.74", "O14 | 4.37 0.28 1.75 | 0.12 0.03 0.01 | 0.08 0.00 | -1.33 -1.37", "O15 | -0.31 2.71 3.80 | 0.01 -0.02 0.00 | 0.00 0.00 | -1.38 -1.39", "Zr3 | 6.25 1.34 2.52 | 0.01 -0.01 -0.01 | 0.00 0.00 | 2.74 2.74"]}, "curves_in_HSE06": {"columns": "x | Q in u½Å | the cell's energy in eV above its own minimum, of Sc_Hf–Sc_Hf(+1) | of Sc_Hf–Sc_Hf(0). Brackets mark a point that the curve leaves out, as one charge's electrons are changing their state there or before it, and a dash one that wasn't obtained.", "points": ["-1.70 | -4.48 | 2.603 | 6.755", "-1.25 | -3.30 | 1.402 | 4.797", "-0.82 | -2.17 | 0.603 | 3.218", "-0.41 | -1.07 | 0.146 | 1.965", "0.00 | 0.00 | 0.000 | 1.020", "0.25 | 0.66 | 0.053 | 0.585", "0.50 | 1.31 | 0.207 | 0.265", "0.75 | 1.97 | 0.438 | 0.068", "1.00 | 2.63 | (0.631) | 0.000", "1.36 | 3.58 | (0.767) | 0.150", "1.72 | 4.52 | (1.203) | 0.613", "2.07 | 5.45 | (1.975) | 1.415", "2.43 | 6.39 | (3.147) | 2.618"]}, "host_crystal": {"primitive_cell_Å": ["0.0000 5.0511 0.0000", "-0.0077 0.0000 5.0781", "5.2654 0.0000 -0.0080"], "supercell_matrix": [[-2, 1, -1], [1, -2, -1], [-1, -2, 1]], "nearest_image_Å": 12.5, "means_over_directions_in_r²SCAN": {"optical_permittivity": 4.88, "static_permittivity": 23.6, "mean_longitudinal_optical_phonon_meV": 83}, "masses_of_one_band_and_valley_in_HSE06": {"electron": {"density_of_states": 1.8, "harmonic_mean": 1.8}, "hole": {"density_of_states": 2.5, "harmonic_mean": 1.7}}}, "notes_on_the_results": {"notes_with_values_in_HSE06_unless_they_name_another_method": ["In r²SCAN the level lies outside the gap, so one of the two charges would give up its carrier to a band.", "With no defect, this host traps two holes in HSE06 as an O–O bond, and this level is little deeper than that, if at all. "]}, "run_times": ["HSE06 relaxation and search for lower electronic states in our DFT code, 3 runs (144 atoms): 30 to 35 s each on one H100.", "HSE06 in our DFT code: both charges' relaxations, the points of both curves, and the searches for lower electronic states (144 atoms): 235 s on one H100.", "HSE06 relaxation of the perfect supercell, and band edges in the primitive cell, in our DFT code (144 atoms): 24 s on one H200.", "HSE06 electron–phonon couplings with the band edges in our DFT code (144 atoms): 105 s on one H100.", "DD-r²SCAN in our DFT code: both charges' relaxations, the points of both curves, and the searches for lower electronic states (144 atoms): 353 s on one H100.", "DD-r²SCAN relaxation of the perfect supercell, and band edges in the primitive cell, in our DFT code (144 atoms): 24 s on one H200.", "HISS in our DFT code: both charges' relaxations, the points of both curves, and the searches for lower electronic states (144 atoms): 309 s on one H100.", "HISS relaxation of the perfect supercell, and band edges in the primitive cell, in our DFT code (144 atoms): 34 s on one H200.", "r²SCAN in our DFT code: both charges' relaxations, the points of both curves, and the searches for lower electronic states (144 atoms): 1,200 s on 32 vCPUs (AMD EPYC 9755).", "r²SCAN relaxation of the perfect supercell, and band edges in the primitive cell, in our DFT code (144 atoms): 17 s on 32 vCPUs (AMD EPYC)."]}